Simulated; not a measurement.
{"material": "amorphous SiO₂/largely crystalline HfO₂ with an oxide layer of 75% Ga and 25% Ti", "family": "dipole layers between amorphous silica and largely crystalline hafnia", "design": {"dopant": "Ga", "codopant": "Ti", "share": 25}, "added_cations_1e14_per_cm2": {"Ga": 5.44, "Ti": 1.81}, "method": "Learned potentials made this structure. NEP89 quenched the two films, and PET-MAD relaxed them, and then, with every mass set to 25 u, melted the middle of the stack at 5000 K, held it at 3200 K for 4.5 ps, cooled it to 1400 K in 9 ps and then to 100 K, and relaxed it. r²SCAN at 500 eV (PAW, Γ point, dipole correction) then relaxed it for up to 12 steps, towards 0.12 eV/Å. Atoms tagged 0 stayed where the potentials put them, and those tagged 2 moved as one body. The undoped stacks' and crystalline oxides' values were calculated beforehand in the DFT code, with the same PAW files. A threshold shift is the vacuum step of a blank, which is the same stack with a layer of HfO₂, less this stack's.", "check_against_measurements": "This method missed its check: for six elements, differences between mean shifts were 0.32 V off, where 0.25 was allowed and predicting no change gives 0.44. That supports a large change's direction, and not its size. The other quantities are unchecked. No measured shift was compared for Ga. Measured with Ti alone, in other stacks: about +0.25 V for 1 nm of its oxide (Maeng et al., Applied Physics Letters 96, 082905, 2010).", "limits": "There is no silicon channel, gate metal or fixed charge, and the layer was put at the interface by hand. The potentials have no explicit long-range electrostatics. PET-MAD's energies favour large dipoles more than r²SCAN's do, so it probably exaggerates differences between layers. The slab's free faces can set its gap. The melt's height is fixed by an assumed volume for each oxide, which the added thickness mostly repeats.", "note": "This is one small glass. Its step scatters from glass to glass by 0.6 to 1.2 V, depending on the layer, so only the mean of many is a prediction. A state's shares are as the DFT code divides it among the atoms, and another division would give other shares.", "zero_of_the_shifts": "The blank only adds HfO₂ to HfO₂, which should shift nothing, yet its vacuum step lies 0.26 ± 0.05 V from that of the stack with no layer, for an unknown cause. So the zero of these shifts is unsure by about that much, and those from the blank were mostly more negative than the measured ones.", "threshold_shift_of_all_cells_V": {"mean": 0.077, "standard_error": 0.066, "cells": 128, "mean_from_the_stack_with_no_layer": 0.342}, "r2SCAN": {"vacuum_step_hafnia_less_silica_eV": -1.172, "slab_gap_eV": 3.577, "highest_filled_state_shares": {"O": 0.94, "Si": 0.0, "Hf": 0.05, "Ga": 0.01, "Ti": 0.0}, "lowest_empty_state_shares": {"O": 0.21, "Si": 0.0, "Hf": 0.05, "Ga": 0.0, "Ti": 0.74}, "threshold_shift_V": -0.412, "largest_force_left_eV_per_angstrom": 0.108, "dopants": {"Ga": {"effective_coordination_number": 4.35, "oxygen_bond_angstrom": 1.882, "share_of_its_oxygens_on_Si": 0.14, "share_of_its_oxygens_on_Hf": 0.76}, "Ti": {"effective_coordination_number": 4.51, "oxygen_bond_angstrom": 1.868, "share_of_its_oxygens_on_Si": 0.0, "share_of_its_oxygens_on_Hf": 0.9}}, "Si_O_Si_bridges": 44, "oxygens_on_one_Si": 8, "O_O_bonds": 0}, "structure_from_the_learned_potentials": {"cell_angstrom": [10.5, 10.5, 29.0], "elements": "O O Si O O O O Si O O O Si O O O Si O Si Si O O O O O O O Si O Si Si O O O Si O O Si O Si O Si O O O O Si O O Si O Si O O O O Si O O Si O O Si Si O O Si Si O Si Si O O O Hf O Hf O Hf Hf Hf Hf Hf O O O O O Hf O O O O O O O Hf O Hf O Hf O Hf O O Hf O Hf O Hf O O O Hf O O O O Hf O O O O O Hf O Hf Hf O O O Hf O Hf O O O O Hf O Hf O O O O Ga Ga Ga O O O O O O Ga O O O Ga O O Ti Ga Ti O O", "tags": "011101100111100111110100110110010101000001100110000011000111101100001101111222121222221211121211222122211122121111222122121211211211111122222121111111111111111111111", "positions_angstrom": [[8.967, 6.445, 8.442], [6.808, 5.434, 17.451], [1.299, 3.281, 12.32], [4.803, 6.761, 10.089], [9.405, 0.626, 8.328], [1.724, 5.635, 14.496], [0.531, 3.625, 15.938], [9.169, 3.607, 6.573], [5.308, 5.463, 5.614], [7.664, 1.964, 12.887], [7.638, 7.197, 10.399], [8.039, 5.911, 11.317], [3.763, 8.392, 11.989], [7.286, 8.563, 8.205], [1.901, 3.538, 7.855], [0.334, 0.324, 12.126], [6.766, 8.627, 14.092], [2.027, 4.328, 9.292], [9.5, 0.018, 9.749], [2.725, 9.549, 9.943], [4.008, 9.13, 7.694], [3.618, 4.669, 9.375], [6.119, 5.39, 8.046], [0.86, 5.498, 9.115], [3.764, 0.547, 11.779], [8.281, 0.824, 10.438], [3.455, 10.267, 8.69], [9.305, 5.134, 10.626], [2.894, 9.659, 11.552], [6.698, 5.622, 6.495], [3.082, 10.198, 5.532], [0.331, 0.463, 10.511], [2.336, 0.606, 7.866], [6.955, 7.114, 13.579], [7.866, 4.524, 6.148], [0.921, 1.743, 12.635], [9.377, 0.523, 6.701], [7.292, 7.122, 6.139], [1.704, 3.716, 6.252], [3.676, 7.601, 5.399], [1.979, 0.696, 6.271], [1.491, 9.706, 12.383], [6.904, 4.796, 11.412], [3.804, 6.419, 7.579], [4.608, 0.813, 9.212], [3.046, 5.223, 13.684], [6.295, 0.093, 11.632], [8.884, 2.026, 6.248], [8.414, 7.812, 9.116], [9.402, 3.874, 8.158], [4.685, 5.792, 8.77], [0.396, 0.261, 6.123], [1.594, 3.578, 10.736], [2.744, 3.579, 13.205], [2.661, 4.949, 5.689], [9.754, 5.168, 9.063], [0.123, 4.007, 5.89], [0.21, 4.116, 13.184], [7.844, 0.619, 11.969], [3.32, 5.872, 12.222], [5.696, 6.824, 12.613], [7.172, 8.71, 6.571], [0.375, 4.711, 14.749], [5.399, 2.503, 10.929], [8.358, 9.813, 6.202], [4.127, 9.036, 6.078], [3.829, 6.07, 5.996], [2.122, 2.226, 5.695], [4.42, 6.952, 11.664], [5.082, 0.958, 10.831], [5.762, 9.239, 5.905], [9.48, 8.898, 9.645], [8.748, 9.814, 18.057], [8.499, 6.298, 16.513], [1.927, 4.492, 18.326], [3.848, 9.447, 22.066], [0.347, 5.566, 23.546], [2.095, 1.611, 23.17], [6.087, 9.542, 15.724], [7.344, 4.203, 22.076], [5.72, 5.704, 19.37], [2.097, 6.863, 23.174], [9.086, 5.614, 21.595], [7.348, 8.011, 23.601], [9.084, 0.363, 21.583], [0.346, 8.009, 23.597], [3.921, 4.736, 19.97], [0.346, 4.2, 22.072], [7.241, 9.8, 20.017], [1.904, 1.89, 17.639], [5.764, 10.101, 17.843], [5.599, 8.333, 21.786], [5.564, 2.68, 18.244], [2.095, 5.612, 21.591], [0.451, 9.593, 19.802], [9.09, 0.645, 19.519], [7.344, 2.758, 23.599], [7.346, 9.449, 22.067], [9.093, 3.087, 21.783], [9.28, 5.798, 19.538], [9.095, 8.333, 21.783], [0.345, 9.448, 22.068], [7.34, 0.316, 23.541], [10.468, 4.179, 19.928], [5.234, 6.255, 16.174], [7.435, 1.779, 19.524], [9.092, 1.613, 23.169], [5.594, 3.087, 21.785], [3.899, 2.09, 14.38], [5.597, 5.615, 21.593], [9.807, 7.192, 17.81], [5.36, 7.624, 18.816], [0.322, 3.288, 18.058], [3.722, 2.914, 16.069], [3.848, 0.313, 23.54], [2.098, 3.084, 21.78], [0.346, 2.756, 23.592], [7.478, 3.281, 17.927], [5.593, 0.364, 21.581], [3.846, 8.008, 23.597], [7.348, 4.498, 19.862], [2.096, 8.334, 21.782], [7.625, 7.09, 19.524], [5.598, 6.862, 23.179], [4.263, 5.441, 14.685], [3.633, 3.36, 18.014], [5.594, 1.609, 23.17], [8.279, 6.629, 12.767], [2.473, 7.409, 18.632], [0.338, 0.316, 23.539], [5.565, 0.871, 19.45], [0.366, 1.654, 19.573], [2.109, 0.562, 19.441], [0.49, 6.711, 20.03], [9.278, 10.456, 12.589], [3.853, 9.767, 19.864], [7.343, 5.566, 23.557], [9.095, 6.864, 23.179], [3.843, 2.756, 23.599], [3.846, 4.2, 22.074], [2.093, 0.361, 21.587], [2.668, 0.555, 14.766], [3.846, 5.566, 23.548], [3.678, 1.836, 19.534], [3.872, 8.627, 18.222], [9.08, 0.384, 16.578], [6.883, 1.938, 14.722], [6.935, 6.21, 14.955], [9.684, 5.735, 15.096], [7.715, 0.351, 15.453], [7.35, 3.085, 16.009], [9.171, 4.653, 17.768], [5.573, 3.091, 13.778], [2.207, 5.8, 19.641], [2.456, 9.873, 17.67], [4.561, 8.171, 16.312], [7.308, 8.074, 16.763], [0.684, 8.052, 18.777], [9.168, 1.936, 17.693], [0.208, 0.042, 15.936], [7.121, 8.582, 18.601], [6.402, 3.301, 12.178], [1.847, 0.512, 16.313], [4.423, 5.249, 17.665], [5.342, 0.743, 14.881]]}, "structure_after_r2SCAN": {"cell_angstrom": [10.5, 10.5, 29.0], "elements": "O O Si O O O O Si O O O Si O O O Si O Si Si O O O O O O O Si O Si Si O O O Si O O Si O Si O Si O O O O Si O O Si O Si O O O O Si O O Si O O Si Si O O Si Si O Si Si O O O Hf O Hf O Hf Hf Hf Hf Hf O O O O O Hf O O O O O O O Hf O Hf O Hf O Hf O O Hf O Hf O Hf O O O Hf O O O O Hf O O O O O Hf O Hf Hf O O O Hf O Hf O O O O Hf O Hf O O O O Ga Ga Ga O O O O O O Ga O O O Ga O O Ti Ga Ti O O", "tags": "011101100111100111110100110110010101000001100110000011000111101100001101111222121222221211121211222122211122121111222122121211211211111122222121111111111111111111111", "positions_angstrom": [[8.967, 6.445, 8.442], [6.838, 5.44, 17.33], [1.302, 3.276, 12.266], [4.798, 6.798, 10.055], [9.405, 0.626, 8.328], [1.714, 5.661, 14.399], [0.546, 3.632, 15.811], [9.169, 3.607, 6.573], [5.308, 5.463, 5.614], [7.715, 1.995, 12.816], [7.63, 7.216, 10.391], [8.041, 5.916, 11.278], [3.827, 8.439, 11.996], [7.286, 8.563, 8.205], [1.901, 3.538, 7.855], [0.358, 0.314, 12.115], [6.812, 8.66, 13.959], [2.029, 4.332, 9.279], [9.528, 0.001, 9.737], [2.746, 9.554, 9.955], [4.008, 9.13, 7.694], [3.619, 4.675, 9.377], [6.119, 5.39, 8.046], [0.86, 5.498, 9.115], [3.787, 0.583, 11.778], [8.307, 0.803, 10.424], [3.455, 10.267, 8.69], [9.313, 5.132, 10.62], [2.926, 9.684, 11.561], [6.698, 5.622, 6.495], [3.082, 10.198, 5.532], [0.357, 0.444, 10.5], [2.336, 0.606, 7.866], [6.973, 7.131, 13.499], [7.866, 4.524, 6.148], [0.946, 1.74, 12.609], [9.377, 0.523, 6.701], [7.292, 7.122, 6.139], [1.704, 3.716, 6.252], [3.676, 7.601, 5.399], [1.979, 0.696, 6.271], [1.521, 9.707, 12.385], [6.892, 4.816, 11.321], [3.804, 6.419, 7.579], [4.608, 0.813, 9.212], [3.042, 5.25, 13.606], [6.314, 0.107, 11.623], [8.884, 2.026, 6.248], [8.414, 7.812, 9.116], [9.402, 3.874, 8.158], [4.685, 5.792, 8.77], [0.396, 0.261, 6.123], [1.59, 3.545, 10.685], [2.749, 3.608, 13.126], [2.661, 4.949, 5.689], [9.754, 5.168, 9.063], [0.123, 4.007, 5.89], [0.202, 4.12, 13.092], [7.871, 0.614, 11.951], [3.299, 5.922, 12.153], [5.706, 6.804, 12.564], [7.172, 8.71, 6.571], [0.376, 4.729, 14.642], [5.429, 2.507, 10.88], [8.358, 9.813, 6.202], [4.127, 9.036, 6.078], [3.829, 6.07, 5.996], [2.122, 2.226, 5.695], [4.427, 6.984, 11.629], [5.105, 0.965, 10.813], [5.762, 9.239, 5.905], [9.502, 8.882, 9.631], [8.804, 9.815, 17.908], [8.521, 6.304, 16.401], [1.982, 4.495, 18.187], [3.911, 9.457, 21.914], [0.41, 5.576, 23.394], [2.158, 1.621, 23.017], [6.123, 9.571, 15.593], [7.407, 4.213, 21.924], [5.776, 5.718, 19.23], [2.16, 6.873, 23.022], [9.149, 5.624, 21.442], [7.411, 8.021, 23.449], [9.147, 0.373, 21.431], [0.409, 8.019, 23.445], [3.973, 4.75, 19.828], [0.409, 4.21, 21.919], [7.304, 9.814, 19.868], [1.936, 1.893, 17.498], [5.834, 10.128, 17.7], [5.662, 8.343, 21.633], [5.615, 2.693, 18.108], [2.158, 5.622, 21.439], [0.506, 9.599, 19.648], [9.156, 0.649, 19.375], [7.406, 2.768, 23.446], [7.408, 9.459, 21.914], [9.156, 3.097, 21.63], [9.331, 5.817, 19.401], [9.158, 8.343, 21.63], [0.408, 9.458, 21.916], [7.403, 0.326, 23.388], [10.522, 4.198, 19.774], [5.252, 6.289, 16.074], [7.497, 1.787, 19.382], [9.155, 1.622, 23.016], [5.657, 3.096, 21.633], [3.933, 2.094, 14.239], [5.66, 5.625, 21.44], [9.854, 7.207, 17.663], [5.408, 7.626, 18.642], [0.369, 3.301, 17.916], [3.758, 2.91, 15.927], [3.91, 0.323, 23.387], [2.16, 3.094, 21.627], [0.409, 2.766, 23.44], [7.532, 3.286, 17.811], [5.656, 0.374, 21.429], [3.909, 8.018, 23.444], [7.402, 4.51, 19.722], [2.159, 8.344, 21.63], [7.669, 7.102, 19.372], [5.66, 6.872, 23.027], [4.257, 5.47, 14.604], [3.685, 3.36, 17.867], [5.657, 1.619, 23.017], [8.303, 6.626, 12.718], [2.518, 7.412, 18.473], [0.401, 0.326, 23.387], [5.623, 0.889, 19.31], [0.423, 1.663, 19.452], [2.157, 0.582, 19.298], [0.549, 6.725, 19.887], [9.301, 10.452, 12.576], [3.919, 9.769, 19.706], [7.406, 5.576, 23.404], [9.158, 6.874, 23.026], [3.906, 2.766, 23.446], [3.909, 4.21, 21.921], [2.156, 0.371, 21.434], [2.73, 0.557, 14.646], [3.909, 5.576, 23.396], [3.73, 1.84, 19.392], [3.908, 8.634, 18.08], [9.134, 0.392, 16.437], [6.915, 1.974, 14.63], [6.945, 6.23, 14.866], [9.683, 5.747, 14.971], [7.749, 0.377, 15.339], [7.417, 3.121, 15.892], [9.208, 4.669, 17.636], [5.606, 3.13, 13.695], [2.259, 5.811, 19.492], [2.495, 9.88, 17.536], [4.584, 8.211, 16.174], [7.345, 8.1, 16.618], [0.734, 8.058, 18.62], [9.233, 1.934, 17.556], [0.247, 0.061, 15.763], [7.177, 8.603, 18.451], [6.442, 3.319, 12.103], [1.885, 0.515, 16.178], [4.459, 5.248, 17.532], [5.386, 0.764, 14.757]]}, "run_times": ["melt and quench of 2 cells with the learned potential PET-MAD, 64 runs (165 atoms): 2,139 to 5,651 s each on 4 vCPUs (AMD EPYC, Intel Xeon).", "r²SCAN relaxation, 128 runs (165 atoms): 107 to 778 s each on 16 vCPUs (AMD EPYC, Intel Xeon).", "HSE06 single point, 4 runs (165 atoms): 545 to 797 s each on 16 vCPUs (AMD EPYC)."]}